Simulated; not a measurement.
{"formula": "ZnSnO3", "space_group": "R-3", "property": "band gap", "method": {"name": "HSE06, without phonons or spin–orbit coupling, but for the values that name the coupling", "program": "dft", "known_error": "In our tests on 31 oxides and halides of Zn, Cd, Ga, In, Ge, Sn or Sb, HSE06's gap was nearly always narrower than the measured one, by 0.55 eV on average."}, "notes": ["HSE06's band edges were sought on its k-mesh, at points where the ground state's bands lie at or near their edges, and where its own levels pointed to a narrower gap. So a place that symmetry doesn't fix is usually taken from those bands, and is only rough.", "The change that spin–orbit coupling makes to the gap is from HSE06 made self-consistent with it.", "Coordinates of k are in the reciprocal axes of the conventional cell.", "The remaining notes are on the crystal's structure and ground state.", "A real form can lie above another if it is made at high pressure or temperature. DFT can also misrank two forms, as r²SCAN puts rutile above anatase, and hcp Co above bcc."], "caution": "The crystal's structure or ground state is in some doubt; see the notes after the results.", "structure": {"cell": {"a": 5.299, "c": 14.06}, "sites": [["Zn", "6c", 0, 0, 0.1352], ["Sn", "6c", 0, 0, 0.3503], ["O", "18f", 0.0074, 0.3061, 0.2519]], "relaxed_in": "r²SCAN", "starting_structure": "a calculated one from the Materials Project"}, "values": {"band_gap_eV": 3.36, "gap_type": "indirect", "valence_top_at": "near k = (0.26, −0.12, 0.35)", "conduction_bottom_at": "Γ", "least_direct_gap_eV": 3.43, "least_direct_gap_at": "Γ", "band_gap_with_spin_orbit_eV": 3.36, "least_direct_gap_with_spin_orbit_eV": 3.43}, "measured": ["The measured optical gap is 3.7 eV, at an unstated temperature, by optical absorption, taken here to be of the form with space group R-3 (quoted by Syrotyuk et al., Journal of Nano- and Electronic Physics, 2019).", "A measured optical gap includes the effect of vibrations, which usually narrow it, by as much as 1 eV in the widest gaps. The exciton's binding lowers it too, and only some calculations include that. It can lie above a calculated one where the gap is indirect or forbidden, or where it is read from a Tauc plot, which depends on the kind of transition that is assumed."], "ground_state": {"method": "r²SCAN", "program": "dft", "energy_above_hull_meV_per_atom": 55, "band_gap_eV": 2.2, "band_gap_with_spin_orbit_eV": 2.21, "magnetic_order": "none"}, "notes_on_the_results": {"notes": ["The remaining notes are on the crystal's structure and ground state.", "Another structure of this formula, one from the Materials Project in space group R3c, lies 23 meV per atom below the crystal."]}, "run_times": {"this_property": ["HSE06 single point with band energies, 2 runs (10 atoms, bands at 1 k-point): 17 s (98 k-points) and 30 s (50 k-points) on 16 vCPUs (AMD EPYC).", "HSE06+SOC single point with band energies (10 atoms, 50 k-points, bands at 1 k-point): 91 s on 16 vCPUs (Intel Xeon).", "Together these used 37 vCPU-minutes."]}}